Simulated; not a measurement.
{"formula": "IrV3O9", "space_group": "C2/c", "property": "point defect", "of": {"defect": "Mo on V's site", "site": ["V", "4e", 0, 0.4746, 0.25]}, "method": {"name": "r²SCAN supercell at one k-point, searched from several starting structures in PBEsol, relaxed in VASP, given its energies by single points in our DFT code, corrected for its size, and set against HSE06's band edges", "program": "VASP 6.6.1 for the supercells' structures, with our DFT code for their energies, our DFT code for the band edges and the permittivity, our DFT code for the search for higher spins, and pydefect 0.10.1 for the correction", "known_error": "Twenty donors' levels were 0.15 eV from measured ones on average, but the seven deeper than 0.1 eV were 0.4 off and the worst 1.4; formation energies were 0.5 eV off for Schottky and Frenkel pairs, nearly all in halides, and a like calculation of neutral oxygen vacancies was 0.8 eV off. All those tests but the oxygen vacancies' had VASP's energies for the supercells, and not our DFT code's. For those energies the cells weren't relaxed again in our DFT code, which would usually change the energies only slightly."}, "notes": ["Charges from +1 to −1 were calculated, in a supercell of 78 atoms whose images lie 10.1 Å apart. There, at one mean-value k-point, away from Γ, VASP relaxed twelve defect structures with PBEsol, and then, with r²SCAN, the best at each charge that the defect held. A relaxation stops, often at its first step in the second functional, once it is predicted to gain under 4 meV more in the first or 8 meV in the second, and that gain is counted. One that runs out of steps may have up to 50 meV left. The size correction (after Kumagai and Oba) uses a static permittivity of 10.7 to 13.1 by axis. Of two sites it is on the one that is lowest at a charge of +1, by 0.01 eV in PBEsol. Its other charges were started only there, and on another site its levels may differ.", "O₂ is taken as no richer than at 1000 K and 1 bar, and all else is at 0 K.", "Only the nearest neighbours are listed, so longer bonds may be left out."], "caution": "Some of these results are doubtful; see the notes after them.", "values": {"host_band_gap_eV": 1.67, "stable_charges": null, "transition_levels": [{"charges": "+1/0", "above_valence_band_eV": null, "below_conduction_band_eV": null}], "formation_energy_with_fermi_level_at_valence_band_top_eV": {"+1": 0.05, "0": null}, "formation_energy_with_fermi_level_in_mid_gap_eV": 0.89, "growth_for_these_energies": {"favours_the_defect": "most", "chemical_potentials_from_elements_at_0_K_eV": {"Mo": -4.09, "V": -5.16}, "in_equilibrium_with": ["solid V₂O₅ from our own calculations", "solid V₆O₁₃ from the Materials Project", "solid Mo₉O₂₆ from the Materials Project"]}, "unpaired_electrons": {"+1": 0, "0": 1}}, "structure": {"cell": {"a": 14.072, "b": 6.981, "c": 10.053, "beta": 126}, "sites": [["Ir", "4c", 0.25, 0.25, 0], ["V", "4e", 0, 0.4746, 0.25], ["V", "8f", 0.1221, 0.1002, 0.1814], ["O", "4a", 0, 0, 0], ["O", "8f", 0.0732, 0.327, 0.1953], ["O", "8f", 0.1026, 0.3922, 0.9095], ["O", "8f", 0.1619, 0.0392, 0.8418], ["O", "8f", 0.2314, 0.1254, 0.1613]], "relaxed_in": "r²SCAN", "starting_structure": "a calculated one from the Alexandria database"}, "ground_state": {"method": "r²SCAN", "program": "our DFT code", "energy_above_hull_meV_per_atom": 4, "magnetic_order": "none"}, "notes_on_the_results": {"notes": ["Aligned by the mean electrostatic potential, HSE06's valence-band top lies 0.53 eV below r²SCAN's, and its conduction-band bottom 0.40 eV above r²SCAN's, whose gap is 0.73 eV with the supercell's settings. These values leave out spin–orbit coupling, which narrows the ground state's gap by 0.07 eV. Unless it is said below, a deep level stays put while those edges move, so its depth changes by that edge's shift.", "The formation energies and levels are from single points in our DFT code with r²SCAN, at the same k-point, on the structures that VASP relaxed: the perfect cell's and the defect's at charges of +1, 0 and −1, and also as the trapped electron distorts it. The elements' energies are our DFT code's too, as the chemical potentials are. The structures, the spins, the orbitals that decide which states count and the relaxation that follows a capture are VASP's. So are r²SCAN's own gap and band edges above.", "It isn't known whether the defect can turn negative.", "At a charge of +1, it has 4 O at 1.74 to 1.79 Å, where V had 4 O at 1.67 to 1.76 Å. At a charge of 0 the defect has the localised electron. 39% of its orbital is on one V, with 12% on another V and 12% on one Mo nearby. The first V's 4 bonds to O, of 1.68 to 1.83 Å, lengthen by between 0.01 and 0.04 Å.", "These energies put the crystal 4 meV per atom above its competing phases of other formulas, which is within the functional's error, so it is taken as level with them, which narrows the chemical potentials' range or fixes them.", "Where a closed shell's last filled and first empty orbitals lay close in energy and were at least partly localised, our DFT code relaxed it in r²SCAN both without spin and as a triplet. For the charge of −1, where they lay 0.17 eV apart, the triplet was then relaxed in VASP too, and there it lies 0.11 eV lower than the closed shell, and so takes its place. So the spin at −1 is unsure in r²SCAN. No state with opposed spins and no net moment was sought.", "The following capture's numbers are only for information, and aren't settled, since the energy of one of its two charges isn't. At a charge of 0 the defect can capture a hole from the valence-band top, which frees 1.24 eV. The atoms then move, by 1.0 amu^½ Å in mass-weighted distance, and give 0.21 eV to phonons, so the emission peaks at 1.03 eV. Of that relaxation, 0.08 eV is the correction for the cell's size, mostly for the ions' polarisation beyond it. The motion and its forces are only those within the cell. By the forces that set off that motion, the phonons' mean energy is 75 meV, and so the Huang–Rhys factor is 2.8. That makes the band 0.29 eV wide at half its height in the cold, and 0.31 eV at 300 K. The two states' parabolas cross 1.3 eV up, which is the classical barrier to capture without light. Any error in HSE06's gap passes into these energies.", "Where Mo has a partly filled d or f shell, its levels are less sure, since r²SCAN misplaces such a shell. At a charge of −1 the extra electrons spread widely from each of the search's usual starting structures that settled in PBEsol, whose conduction band lies too low. So four distorted starting structures were relaxed again at a k-point where that band lies 0.07 eV higher. None gave a settled structure with those electrons localised in the gap. The triplet at that charge comes from a separate test. A DX centre isn't ruled out.", "This method gives each carrier all of its band edge's move from r²SCAN to HSE06, or none of it, though a carrier may really take a part. Carriers in a wide orbital are given all of it, which raises the calculated state by 0.8 eV at a charge of −1, and may be too much. So the energy at a charge of −1 turns on that, and isn't settled. That leaves the list of stable charges unsettled.", "At a charge of 0 the electron is loosely trapped. In our tests such ones came out up to 1.1 eV deeper than in HSE06, so that charge's energy and levels aren't settled.", "These numbers aren't settled, and are only for information. The charges that came out stable are +1 and 0. With the Fermi level at the valence-band top, the formation energy came out at 1.29 eV at a charge of 0 and 3.06 eV at −1. A localised carrier's energy is from an orbital of the distorted cell without it, and moves with its band edge from r²SCAN to HSE06. Counted from the valence-band top, the runs put the level (+1/0) at 1.24 eV.", "The remaining notes are on the crystal's structure and ground state.", "In our tests on compounds of Rh, Ir, Pd, Pt or Au with oxygen or a halogen, so narrow a gap in r²SCAN was typically 45 to 65% narrower than HSE06's, which may itself be too wide."]}, "run_times": {"this_property": ["Our DFT code, r²SCAN single point (26 atoms, 30 k-points): 15 s on 4 vCPUs (Intel Xeon).", "Our DFT code, HSE06 single point with band energies (26 atoms, 45 k-points, bands at 3 k-points): 7.9 min on 16 vCPUs (Intel Xeon).", "Our DFT code, r²SCAN single point with band energies (26 atoms, 60 k-points, bands at 4 k-points): 13 s on 16 vCPUs (Intel Xeon).", "Our DFT code, r²SCAN DFPT Γ-point phonons, permittivity and Born charges with their ground state (26 atoms, 60 k-points, further k-points of its own for the field's response): 5.2 min on 16 vCPUs (Intel Xeon).", "pydefect, finite-size charge corrections, 17 runs: 1 to 4 s each on 4 vCPUs, summing to 42 s.", "Our DFT code, r²SCAN relaxation of a supercell's atoms, to compare its spins, 2 runs (78 atoms, 1 k-point): 3.4 min (3 steps) and 12 min (spin-polarised, 5 steps) on 4 vCPUs (Intel Xeon).", "Our DFT code, r²SCAN single point, 5 runs (78 atoms, 1 k-point): from 31 s to 76 s (both of those: charged cell) on 4 vCPUs (Intel Xeon), summing to 4.7 min.", "Our DFT code, r²SCAN single point with band energies (26 atoms, 60 k-points, bands at 13 k-points): 25 s on 4 vCPUs (Intel Xeon).", "Its runs, timed or not, include those on the perfect crystal, and any on an element, but not those behind its hull of competing phases."]}}